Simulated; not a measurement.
{"film": "NiAl", "face": "NiAl(100)", "precursor": "NiCl2", "co_reactants": ["Al(N(CH3)2)3", "H2"], "about": "A calculated cycle of thermal atomic layer deposition (ALD), in growth on one face of the film itself, so it says nothing of nucleation on another material. Its values are calculated, and use a measurement only where they say so. The precursor and the process may never have been tried, and volatility wasn't calculated. * marks an adsorbed species, (g) a gas and (s) a solid. Formulas show which atoms are joined, and no multiple bonds.", "caveat": "In rev-vdW-DF2's tests of this slab with Cl, CO and an adatom, a finer k-mesh than the energies' moved an energy of adsorption by up to 0.02 eV (1.4%), a wider cell (where the site was the same) by 0.007 eV (0.4%), and more held layers by 0.03 eV (1.9%), where the percentages are of those energies' mean size.", "series": ["Thermal ALD on NiAl(100) with Al(N(CH3)2)3 and then H2, in which the metal's precursor changes", "Thermal ALD on NiAl(100) from NiCl2, in which the co-reactant changes", "Thermal ALD from NiCl2 and Al(N(CH3)2)3 and then H2, in which the film or its face changes"], "conditions": "NiCl2 at 10 Pa for 2 s, then Al(N(CH3)2)3 at 100 Pa for 10 s, then H2 at 100 Pa for 10 s, each followed by 5 s in vacuum. Single NiCl2 units are in equilibrium with larger molecules, which are taken to land as such units with no barrier. Single Al(N(CH3)2)3 units are in equilibrium with larger molecules, which are taken to land as such units with no barrier.", "method": {"slab": "The slab was cut from the crystal at rev-vdW-DF2's lattice (a = 2.881 Å), and is 8.6 Å thick, with its lowest 57% of atoms held and Al outermost. In rev-vdW-DF2 its surface energy is 26% above that of the lowest face that was tried, (110), at chemical potentials midway between those of the film's equilibria with its two neighbouring solids.", "dft": "Plane-wave PAW DFT in our DFT code. Each adsorbed fragment and each step was calculated alone on a slab about 11 to 14 Å wide. Learned potentials proposed poses and paths, and rev-vdW-DF2 gave the structures and the adsorbates' harmonic vibrations. r²SCAN+rVV10, optB88-vdW and RPBE are single points on those. optB88-vdW is close kin to rev-vdW-DF2, so their agreement shows little. RPBE has no dispersion, and can leave a molecule unbound on those structures, which acts as a false barrier to its landing, so its kinetics means little for bulky precursors.", "network": "The steps were listed by rule: the loss of each ligand, the scissions of small fragments, chosen transfers of H and of ligands, and the ways to volatile products. A step outside that list may be faster. A metal complex or silane that any of our cycles doses is taken only in the pose in which it lands, even where a step makes it on the face. Some have a form that is lower by 0.2 to about 2 eV, so such a step can be far too slow. A larger ligand breaks down only by the one or two routes that a rough search with the learned potential PET-MAD found easiest, and takes H in one order. That choice matters: for one Ru precursor, adding other cycles' carbon fragments cut the growth 7 to 600 times, and the precursor's own deposition thousands of times. The co-reactant by itself runs on all this cycle's steps, which depend on the precursor's ligands, so its own deposit, and whether growth counts as self-limited, can differ greatly between cycles on one face.", "rates": "Harmonic transition-state theory, on the adsorbates' own modes less a saddle's lowest, with those under 50 cm⁻¹ raised to that, and ideal gases with their full entropy. There's no tunnelling, and equivalent paths count once. Diffusion and a molecule's landing in its adsorbed state are assumed to have no barrier. An atom joins or leaves a solid, with no barrier, as a bare adatom. On a flat face a lone one usually lies well above the solid, so the last ligand may leave more easily at a real step or island. A metal atom can also do so with one of the face's O, as at a kink, and in a further run with one halogen. Either can give etching, which may or may not be real. Where DFT's layers of a compound film's own elements, or of Al or Zn, gather into islands, atoms also pass straight between those and the solids, which can speed etching as well as growth, though a step's values are a lone adatom's. Other atoms first have to leave theirs.", "simulation": "Our own mean-field rate equations, with 15 sites a nm² and nothing fitted to measurements, ran from the clean face for up to 100 cycles. Residues can go on building up for thousands, so even a growth that isn't marked as still changing may later fall, or stop. By-products never return, one with a metal, Si or B but no C or H leaves no faster than its vapour pressure in that functional allows (where it isn't also a reactant, and the calculated solids and 100 Pa of O2 can make it up; RPBE's is often many powers of ten above the others', and can give false etching), and the face keeps its structure. In a cycle, residues stay on top and block the face, and a solid that their chemical potentials favour is only noted. The precursor was also run by itself, on the steps that all its cycles on this face share, and once more with its metal's carbides, nitrides, oxides and phosphides free to grow and one atomic layer of the film within reach. Any carbon of its own can also become graphite, with no barrier, in a third such run, and in no other. In those three its own O, and its N except on a nitride, are crowded as its other fragments are. No other solid has a surface of its own, so the model can miss the growth of an oxide that ends a real window. The cycles ended sooner only where they repeated exactly, or were very slow to integrate. Any others are marked as still changing if their deposit varied by over 5% plus 0.005 atoms a nm² in the last 30, unless they swing. A swing's mean can depend on the time steps. The metal and each calculated compound of the film's two elements can grow, with no barrier to nucleation or to mixing, though a bare metal atom reaches a compound only through its pure solid, and one atomic layer of the earlier film can react in each cycle, or in the whole of a reactant's run by itself. Many windows rest on that depth. Bare foreign adatoms that are under 1e-20 a site name no solid, unless the face also holds islands of them, or bare carbon chains.", "crowding": "A fragment's binding weakens as in DFT's layers of it, or of one with the same two or more atoms other than H, and steeply beyond the densest, which a small cell can make too sharp for a large ligand. Any other, and NH3, is raised by the layer's spreading pressure times its van der Waals footprint, and if it's volatile by at most its binding. Any attraction in DFT's layers is left out, unless single atoms gather into islands. A gas with a calculated vapour pressure counts as volatile above 1e-4 Pa, a sharp switch that can itself start or stop the growth. Only this cycle's own layers lend their curves, so another cycle on this face may crowd the same fragment differently. A molecule that may lie on top of the layer takes almost no room, so one that evaporates slowly can pile up past a layer. A metal complex's saddle is raised as its reactants are, and any other by the mean of its two sides. There are no hydrogen bonds between unlike species, so NH3 and H2O are hindered too much. In 5678 of our rev-vdW-DF2 calculations of a fragment or a saddle in a layer of another, made after this rule was chosen, the mean rise was 0.52 eV, and 0.80 eV by this rule, whose mean error was 0.50 eV (77% of the rises' mean size). 40% of those layers were of O, CO, Cl or F, and 75% on pure metals. A full layer can jam, since a step's products need their whole size in it, which can give a false lack of growth. Growth can be very sensitive to those sizes: making one residue 7% smaller cut one cycle's a hundredfold, and giving fragments that differ only in H their own sizes, in place of one, moved some onsets by over 200 K, in several functionals alike. The model also assumes that H crowds only H, that bare metal atoms crowd only each other, that a co-reactant's own O, N, halogen, Si, B, Al or Zn species crowd only each other (but for O beside a halide or oxide precursor), and that all the rest crowd each other. In DFT's layers those groups do crowd each other. The assumption stands in for a real layer's defects and for reactions on top of it, so the groups' amounts can add up to more than a real face holds. One further run has a single group. Where a layer was calculated in two cells, and its lone fragment binds more strongly in the wider one than in the narrower, that gain is left out, as is any smaller repulsion."}, "checks_against_measurements": ["This model missed our pass mark against published processes (70% of each outcome right, and temperatures within 50 K, better than guessing their median and 75% in order). So did an earlier version, whose cases guided its changes. It ran at its own doses, on flat faces, and is fitted to no case, but wasn't built blind to any. Growth counted, self-limited or not, at any temperature that the paper tried, unless one foreign solid stayed favoured. The figures are rev-vdW-DF2's. Its new cases are too few for a pass. Of 6 processes that grew the metal, it grew it in 3, but all of those are just old cases with one more dose. In 6 that grew an oxide or a nitride, it grew no metal, but nothing else either. For 7 precursors, its temperatures of decomposition were a mean 219 K from the published ones (42% of the absolute temperature; +162 K with its sign), or 120 K (23%; +40 K) if their carbon can become graphite, against 85 K for guessing their median. Many of the published ones are only upper bounds, and one is disputed. On the old cases, which are no test of the changes, it grew the metal in 19 of the 24 that did (RPBE in 4, and rev-vdW-DF2 in 2 if every adsorbate crowds every other), and wrongly in 3 of the 11 that didn't. It was off by 78 K (16%; +58 K) in 18 lowest reported temperatures of growth, against 47 K for guessing, and by 267 K (50%; +255 K) in 8 of decomposition, or 126 K (24%; +37 K) with graphite, against 86 K. Temperatures outside 50 to 650 °C count as those ends, and without graphite 9 of the 15 precursors didn't decompose below 650 °C. Most of the processes that grew the metal burn the ligands of Ru, Rh or Ir, and none confirms the model's growth from a chloride, or of a silicide or an aluminide.", "The model also missed our pass mark on published processes for Co, Cu, Ni, Pt, W and four nitrides, with no silicide or aluminide among them. They were listed beforehand, but the model was then changed after runs on closely related cycles, and a few weren't calculated. In rev-vdW-DF2 it grew the metal in 13 of 15 that did (7 if every adsorbate crowds every other, and 4 in RPBE), though two of those were only a Cu precursor's own decomposition. The count stayed at 13 until more of nitrogen's steps were added, which made it 14, but that came after these results had been seen, so the gain is no test. It grew the metal in just 2 of 12 more that had been set aside as poorer tests. It grew a conducting nitride in 2 of 10 that did, and only from 450 °C. Of 28 that gave an oxide, another nitride or nothing, it wrongly grew the conductor in 11 (4 with that crowding), and nothing in 14. With O₂ or O₃ as the only co-reactant, all 12 processes of Co, Cu, Ni and W really gave oxides, but it gave the metal in 7. It was off by a mean 122 K (23% of the absolute temperature; +89 K with its sign) in 11 lowest reported temperatures of growth, most of all on the nitrides, against 79 K for guessing their median. In 11 temperatures of decomposition, many only bounds and none on Cu or Ni, it was off by 264 K (51%; +264 K), or 135 K (26%; +84 K) with graphite, against 66 K. Those figures count as 650 °C the 2 that didn't grow below that, and the 7 that didn't decompose (1 with graphite).", "Against the tabulated enthalpies of 26 whole reactions of 12 precursors (halides, carbonyls and RuO₄), for each molecule of precursor, the mean absolute error was 1.57 eV (47% of the mean size) in rev-vdW-DF2, 1.59 (47%) in r²SCAN+rVV10, 1.94 (57%) in optB88-vdW and 1.76 (52%) in RPBE. Every one was too far uphill in every method, so the methods' spread doesn't show this error. VASP repeated three of them in all but RPBE, and was a further 0.05 to 0.36 eV uphill (2% to 13% of the error). In rev-vdW-DF2, 93 differences between them of over 0.3 eV (5.1 on average) were 15% off, and 95% had the right sign. So rev-vdW-DF2 missed our pass mark (0.5 eV and 15%). For 3 that burn two precursors' ligands, the mean absolute error was 5.53 eV (8.9% of the mean size) in rev-vdW-DF2, 4.46 (7.1%) in r²SCAN+rVV10, 5.67 (9.1%) in optB88-vdW and 4.88 (7.8%) in RPBE. So rev-vdW-DF2 missed our pass mark (the same).", "Against 15 barriers of small molecules on Ru, Rh, Ir and NiAl, derived from measurements (three are those of functionals that match molecular beams, one of them RPBE), the mean absolute error was 0.41 eV (46% of the mean size) in rev-vdW-DF2, 0.50 (55%) in r²SCAN+rVV10, 0.35 (39%) in optB88-vdW and 0.16 (18%) in RPBE. On average rev-vdW-DF2 put the 7 from the gas 0.56 eV (77%) too low, the 5 splittings on the surface 0.29 eV (31%) too low and the 3 recombinations 0.28 eV (22%) too high. In rev-vdW-DF2, 29 differences between them of over 0.2 eV (0.87 on average) were 58% off, and 86% had the right sign. So rev-vdW-DF2 missed our pass mark (0.2 eV and 25%, with differences under 50% off and 85% right in sign). RPBE met it. Trends between faces are barely tested. No measured case had a halogen, a precursor or a large ligand, or was on Mo or a silicide.", "Against 9 binding energies of H, O and small molecules on Ru, Rh and Ir, derived from measurements, the mean absolute error was 0.33 eV (29% of the mean size) in rev-vdW-DF2, 0.49 (43%) in r²SCAN+rVV10, 0.33 (29%) in optB88-vdW and 0.29 (25%) in RPBE. In rev-vdW-DF2, all of them were too strong. RPBE's error is mostly that of NH₃ and two alkanes, which it binds too weakly or not at all. In rev-vdW-DF2, 7 differences between them of over 0.2 eV (0.61 on average) were 25% off, and 100% had the right sign. So rev-vdW-DF2 missed our pass mark (0.2 eV and 25%, with differences under 50% off and 85% right in sign). Trends between faces are barely tested. No measured case had a halogen, a precursor or a large ligand, or was on Mo or a compound."], "this_network": {"fragments": 65, "steps": {"with a saddle": 100, "with an estimated top": 4, "dropped, since a fragment of theirs falls apart by itself": 2, "left out for want of a value": 1}, "layers": 16, "left_out": ["AlCl* + H* → Al* + HCl*"]}, "how_steps_are_given": "Each functional's list is the reaction energy and the barrier (electronic, in eV), and log10 of the rate constant per second at 200, 300 and 400 °C. All are for the bare face, and count from reactants that lie apart, so crowding changes them. A rate is the constant times each reactant's coverage, and a landing's is for one site at its dose's pressure. The bonds and the prefactor are rev-vdW-DF2's, and the prefactor goes with the electronic barrier at 300 °C. The lists of fastest steps rank only scissions, chosen transfers and desorption, and not additions or most other reverse steps, which may be faster.", "cycle": {"simulation": "rev-vdW-DF2's at 175 °C", "outcome": "self-limited growth, with solid C favoured", "its last cycle's balance for each Ni atom, to two figures, without traces but with side reactions, which an endless supply of gas can make huge": "1.4 [Al(N(CH3)2)3]2(g) + 0.49 [NiCl2]2(g) → 0.99 NiAl(s) + 1.7 Al(N(CH3)2)2Cl(g) + 0.15 Al(N(CH3)2)Cl2(g) + 5 CH3NCH2(g) + 2.5 H2(g)", "doubt": "For its gases to leave at 175 °C, the model's crowding has to weaken their binding: Al(N(CH3)2)2Cl's by at least 1.6 eV. On a real face they may stay, or react in another way.", "route": "One closed route along that cycle's net flows, for one unit of NiAl. Others run beside it, so its net reaction needn't be the balance. On balance this route takes up no H2.", "net": {"reaction": "3/2 [Al(N(CH3)2)3]2(g) + 1/2 [NiCl2]2(g) → NiAl(s) + 2 Al(N(CH3)2)2Cl(g) + 5 CH3NCH2(g) + 5/2 H2(g)", "electronic energy, and free energy at 200, 300 and 400 °C with each gas at 1 bar, in eV": {"rev-vdW-DF2": [5.62, -1.06, -2.25, -3.44], "r²SCAN+rVV10": [6.88, 0.2, -0.99, -2.18], "optB88-vdW": [6.07, -0.61, -1.8, -2.99], "RPBE": [2.99, -3.69, -4.88, -6.07]}, "agreement": "The functionals agree on the sign at 300 °C, where they differ by up to 3.89 eV, or 157% of its mean size.", "by_other_methods": {"about": "Enthalpy at 298 K, partly from measurement. The gases and the solid's free atoms are in each method, in Gaussians, with rev-vdW-DF2's vibrations. The atoms condense by their elements' measured enthalpies of sublimation (CRC Handbook, 2000), and a compound forms from its elements in rev-vdW-DF2. It has no spin–orbit coupling, whose lowering of a heavy atom would put deposition further downhill. No rate or simulation uses it. Against the tabulated enthalpies of 12 reductions of gaseous halides and oxides by H₂, the mean absolute error was 0.46 eV (20% of the mean size) in ωB97M-V, 0.55 (23%) in ωB97M(2) and 0.35 (15%) in CCSD(T). So ωB97M-V missed our pass mark (0.5 eV and 15%). On the 26 reactions by which the slabs' methods were checked, the mean absolute error was 0.72 eV (21% of the mean size) in ωB97M-V, 0.85 (25%) in ωB97M(2) and 0.32 (9.4%) in CCSD(T). On the 3 that burn ligands, the mean absolute error was 1.68 eV (2.7% of the mean size) in ωB97M-V, 1.68 (2.7%) in ωB97M(2) and 0.32 (2.1%) in CCSD(T) (on the 1 that gave a value). No scored case had Rh or Ir. The double hybrid ωB97M(2) can break down on Ni and Co complexes: it gives 4.0 eV for Ni(CO)4 → Ni + 4 CO, over twice CCSD(T)'s 1.9. No scored case had Co.", "enthalpy_at_25_°C_eV": {"ωB97M-V": 6.03, "ωB97M(2)": 6.06}}}, "doses": [{"dose": "NiCl2", "sum": "5/3 NiAl(s) + 1/3 Al(N(CH3)2)3* + 1/2 [NiCl2]2(g) → 1/3 Ni5Al3(s) + Al(N(CH3)2)Cl2* + Ni*", "steps": [{"step": "[NiCl2]2(g) → 2 NiCl2*", "times": "1/2", "rev-vdW-DF2": [-9.99, 0.0, 3.5, 2.4, 1.1], "r²SCAN+rVV10": [0.0], "optB88-vdW": [-10.05, 0.0, 3.4, 2.2, 0.9], "RPBE": [-8.23, 0.0, 0.0, -1.1, -2.0]}, {"step": "NiCl2* → NiCl* + Cl*", "rev-vdW-DF2": [-0.15, 0.16, 10.9, 11.2, 11.5], "r²SCAN+rVV10": [-0.08, 0.22, 10.3, 10.8, 11.0], "optB88-vdW": [-0.17, 0.16, 11.0, 11.3, 11.5], "RPBE": [-0.2, 0.15, 11.1, 11.3, 11.5], "bonds_at_the_saddle": "Ni–Cl 2.92 Å", "log10_prefactor": 12.7}, {"step": "NiCl* → Ni* + Cl*", "rev-vdW-DF2": [-0.03, 0.32, 9.2, 9.8, 10.2], "r²SCAN+rVV10": [0.07, 0.41, 8.3, 9.0, 9.5], "optB88-vdW": [-0.06, 0.31, 9.3, 9.9, 10.3], "RPBE": [-0.04, 0.34, 9.0, 9.6, 10.1], "bonds_at_the_saddle": "Ni–Cl 2.93 Å", "log10_prefactor": 12.6}, {"step": "Al(N(CH3)2)3* + Cl* → Al(N(CH3)2)3Cl*", "times": "1/3", "note": "Its top is the highest of several saddles.", "rev-vdW-DF2": [0.2, 0.74, 3.1, 4.5, 5.5], "r²SCAN+rVV10": [0.17, 0.71, 3.4, 4.7, 5.7], "optB88-vdW": [0.19, 0.76, 2.9, 4.3, 5.3], "RPBE": [0.57, 0.89, 1.5, 3.2, 4.3], "bonds_at_the_saddle": "Al–Cl 2.27 Å", "log10_prefactor": 11.0}, {"step": "Al(N(CH3)2)3Cl* → Al(N(CH3)2)2Cl* + N(CH3)2*", "times": "1/3", "rev-vdW-DF2": [-0.75, 6.3, 7.5, 8.3], "r²SCAN+rVV10": [-0.72, 0.74, 5.7, 7.0, 7.9], "optB88-vdW": [-0.72, 0.73, 5.8, 7.1, 8.0], "RPBE": [-0.97, 0.7, 6.2, 7.4, 8.2], "bonds_at_the_saddle": "Al–N 3.02 Å", "log10_prefactor": 13.5}, {"step": "Al(N(CH3)2)2Cl* → Al(N(CH3)2)Cl* + N(CH3)2*", "times": "1/3", "rev-vdW-DF2": [0.05, 0.84, 5.2, 6.7, 7.8], "r²SCAN+rVV10": [0.07, 0.95, 4.0, 5.7, 6.9], "optB88-vdW": [0.11, 0.84, 5.3, 6.8, 7.8], "RPBE": [-0.17, 0.75, 6.2, 7.5, 8.4], "bonds_at_the_saddle": "Al–N 3.30 Å", "log10_prefactor": 14.1}, {"step": "Al(N(CH3)2)Cl* + Cl* → Al(N(CH3)2)Cl2*", "times": "1/3", "rev-vdW-DF2": [0.15, 0.4, 8.3, 9.1, 9.6], "r²SCAN+rVV10": [0.16, 0.47, 7.6, 8.5, 9.1], "optB88-vdW": [0.1, 0.35, 8.9, 9.5, 10.0], "RPBE": [0.23, 0.46, 7.7, 8.5, 9.1], "bonds_at_the_saddle": "Al–Cl 3.31 Å", "log10_prefactor": 12.6}, {"step": "5/2 NiAl(s) → 1/2 Ni5Al3(s) + Al*", "times": "2/3", "reaction_energy_eV": {"rev-vdW-DF2": 0.49, "r²SCAN+rVV10": 0.64, "optB88-vdW": 0.39, "RPBE": 0.51}}, {"step": "Al* + Cl* → AlCl*", "times": "2/3", "rev-vdW-DF2": [0.31, 0.78, 4.5, 5.9, 6.9], "r²SCAN+rVV10": [0.38, 0.94, 2.8, 4.5, 5.7], "optB88-vdW": [0.29, 0.79, 4.4, 5.9, 6.9], "RPBE": [0.03, 0.81, 4.2, 5.7, 6.7], "bonds_at_the_saddle": "Al–Cl 3.07 Å", "log10_prefactor": 12.8}, {"step": "AlCl* + Cl* → AlCl2*", "times": "2/3", "rev-vdW-DF2": [0.57, 0.71, 5.4, 6.7, 7.6], "r²SCAN+rVV10": [0.63, 0.84, 4.0, 5.6, 6.7], "optB88-vdW": [0.57, 5.6, 6.8, 7.8], "RPBE": [0.66, 0.78, 4.6, 6.0, 7.1], "bonds_at_the_saddle": "Al–Cl 3.02 Å", "log10_prefactor": 12.9}, {"step": "AlCl2* + N(CH3)2* → Al(N(CH3)2)Cl2*", "times": "2/3", "rev-vdW-DF2": [-0.28, 0.58, 7.2, 8.3, 9.0], "r²SCAN+rVV10": [-0.35, 0.67, 6.3, 7.5, 8.4], "optB88-vdW": [-0.33, 0.53, 7.8, 8.7, 9.4], "RPBE": [-0.13, 0.65, 6.5, 7.7, 8.5], "bonds_at_the_saddle": "Al–N 3.21 Å", "log10_prefactor": 13.4}]}, {"dose": "Al(N(CH3)2)3", "sum": "1/3 Ni5Al3(s) + 3/2 [Al(N(CH3)2)3]2(g) + Al(N(CH3)2)Cl2* + Ni* → 8/3 NiAl(s) + 1/3 Al(N(CH3)2)3* + 2 Al(N(CH3)2)2Cl(g) + 5 CH3NCH2(g) + 5/2 H2(g)", "steps": [{"step": "[Al(N(CH3)2)3]2(g) → 2 Al(N(CH3)2)3*", "times": "3/2", "rev-vdW-DF2": [-4.9, 0.0, 4.7, 4.6, 4.3], "r²SCAN+rVV10": [-5.15, 0.0, 4.7, 4.6, 4.5], "optB88-vdW": [-5.0, 0.0, 4.7, 4.6, 4.5], "RPBE": [-2.59, 0.0, -0.3, -1.7]}, {"step": "Al(N(CH3)2)3* → Al(N(CH3)2)2* + N(CH3)2*", "times": "8/3", "rev-vdW-DF2": [-0.37, 0.66, 6.6, 7.8, 8.6], "r²SCAN+rVV10": [-0.41, 0.74, 5.7, 7.1, 8.0], "optB88-vdW": [-0.26, 0.66, 6.6, 7.8, 8.6], "RPBE": [-0.29, 0.54, 7.8, 8.8, 9.5], "bonds_at_the_saddle": "Al–N 3.28 Å", "log10_prefactor": 13.6}, {"step": "Al(N(CH3)2)2* → Al(N(CH3)2)* + N(CH3)2*", "times": "2/3", "rev-vdW-DF2": [-0.15, 0.84, 5.0, 6.5, 7.5], "r²SCAN+rVV10": [-0.14, 0.98, 3.5, 5.2, 6.5], "optB88-vdW": [-0.14, 0.84, 5.0, 6.5, 7.5], "RPBE": [-0.14, 0.95, 3.8, 5.5, 6.7], "bonds_at_the_saddle": "Al–N 2.85 Å", "log10_prefactor": 13.9}, {"step": "Al(N(CH3)2)Cl2* → Al(N(CH3)2)Cl* + Cl*", "rev-vdW-DF2": [-0.15, 0.25, 10.3, 10.7, 11.1], "r²SCAN+rVV10": [-0.16, 0.31, 9.7, 10.2, 10.6], "optB88-vdW": [-0.1, 0.25, 10.3, 10.8, 11.1], "RPBE": [-0.23, 0.23, 10.5, 10.9, 11.2], "bonds_at_the_saddle": "Al–Cl 3.31 Å", "log10_prefactor": 13.0}, {"step": "Al(N(CH3)2)Cl* → Al(N(CH3)2)* + Cl*", "rev-vdW-DF2": [-0.03, 0.5, 6.8, 7.8, 8.4], "r²SCAN+rVV10": [-0.05, 0.58, 5.9, 7.0, 7.8], "optB88-vdW": [0.01, 0.51, 6.7, 7.6, 8.3], "RPBE": [0.15, 0.75, 4.2, 5.6, 6.5], "bonds_at_the_saddle": "Al–Cl 3.09 Å", "log10_prefactor": 12.1}, {"step": "Al(N(CH3)2)2* + Cl* → Al(N(CH3)2)2Cl*", "times": "2", "rev-vdW-DF2": [-0.17, 0.59, 7.9, 9.0, 9.7], "r²SCAN+rVV10": [-0.15, 0.71, 6.6, 7.9, 8.8], "optB88-vdW": [-0.26, 0.49, 9.0, 9.9, 10.5], "RPBE": [-0.11, 0.33, 10.7, 11.3, 11.7], "bonds_at_the_saddle": "Al–Cl 3.32 Å", "log10_prefactor": 14.1}, {"step": "Al(N(CH3)2)2Cl* → Al(N(CH3)2)2Cl(g)", "times": "2", "rev-vdW-DF2": [3.57, 3.57, -17.2, -10.8, -6.2], "r²SCAN+rVV10": [3.81, 3.81, -19.8, -12.9, -8.0], "optB88-vdW": [3.68, 3.68, -18.3, -11.7, -7.0], "RPBE": [1.98, 1.98, -0.2, 3.3, 5.7], "log10_prefactor": 20.7}, {"step": "Al(N(CH3)2)* → Al* + N(CH3)2*", "times": "5/3", "rev-vdW-DF2": [-0.43, 0.8, 5.4, 6.8, 7.8], "r²SCAN+rVV10": [-0.45, 0.95, 3.7, 5.4, 6.7], "optB88-vdW": [-0.45, 0.78, 5.6, 7.0, 7.9], "RPBE": [-0.48, 0.76, 5.7, 7.1, 8.0], "bonds_at_the_saddle": "Al–N 2.94 Å", "log10_prefactor": 13.8}, {"step": "N(CH3)2* → CH3NCH2* + H*", "times": "5", "rev-vdW-DF2": [-0.5, 0.85, 5.6, 7.0, 7.9], "r²SCAN+rVV10": [-0.53, 0.9, 5.0, 6.5, 7.5], "optB88-vdW": [-0.57, 0.83, 5.8, 7.1, 8.1], "RPBE": [-0.38, 0.82, 5.9, 7.2, 8.1], "bonds_at_the_saddle": "C–H 1.85 Å", "log10_prefactor": 14.4}, {"step": "CH3NCH2* → CH3NCH2(g)", "times": "5", "rev-vdW-DF2": [-10.0, -5.2, -1.8], "r²SCAN+rVV10": [2.91, 2.91, -12.3, -7.0, -3.4], "optB88-vdW": [2.77, 2.77, -10.8, -5.8, -2.3], "RPBE": [1.84, 1.84, -0.9, 2.4, 4.7], "log10_prefactor": 18.6}, {"step": "2 H* → H2*", "times": "5/2", "rev-vdW-DF2": [1.0, 1.2, 0.7, 2.9, 4.5], "r²SCAN+rVV10": [1.13, 1.35, -0.9, 1.6, 3.4], "optB88-vdW": [1.07, 1.28, -0.2, 2.2, 3.9], "RPBE": [0.84, 1.16, 1.1, 3.3, 4.8], "bonds_at_the_saddle": "H–H 0.83 Å", "log10_prefactor": 13.5}, {"step": "H2* → H2(g)", "times": "5/2", "rev-vdW-DF2": [0.04, 0.04, 11.3, 11.2, 11.1], "r²SCAN+rVV10": [0.03, 0.03, 11.4, 11.3, 11.2], "optB88-vdW": [0.05, 0.05, 11.2, 11.1, 11.0], "RPBE": [0.0, 0.0, 11.7, 11.5, 11.4], "log10_prefactor": 11.5}, {"step": "Ni* → Ni(s)", "reaction_energy_eV": {"rev-vdW-DF2": 0.21, "r²SCAN+rVV10": -0.05, "optB88-vdW": 0.28, "RPBE": 0.38}}, {"step": "3/11 Ni5Al3(s) + Al* → 5/11 Ni3Al4(s)", "times": "1.956", "reaction_energy_eV": {"rev-vdW-DF2": -0.25, "r²SCAN+rVV10": -0.35, "optB88-vdW": -0.21, "RPBE": -0.26}}, {"step": "Ni3Al4(s) → 3 NiAl(s) + Al*", "times": "8/9", "reaction_energy_eV": {"rev-vdW-DF2": -0.03, "r²SCAN+rVV10": 0.0, "optB88-vdW": -0.02, "RPBE": -0.04}}, {"step": "1/3 Ni(s) + Al* → 1/3 NiAl3(s)", "times": "3", "reaction_energy_eV": {"rev-vdW-DF2": -0.03, "r²SCAN+rVV10": -0.04, "optB88-vdW": 0.03, "RPBE": -0.04}}, {"step": "5/12 NiAl3(s) → 1/12 Ni5Al3(s) + Al*", "times": "12/5", "reaction_energy_eV": {"rev-vdW-DF2": -0.21, "r²SCAN+rVV10": -0.19, "optB88-vdW": -0.27, "RPBE": -0.19}}]}]}, "competing_reactions": {"fastest_steps_of_each_reactant_and_ligand": {"NiCl2*": [{"step": "NiCl2* → NiCl* + Cl*", "values": "as above"}, {"step": "Al(N(CH3)2)2* + NiCl2* → Al(N(CH3)2)2Cl* + NiCl*", "note": "Its top is the highest of several saddles.", "rev-vdW-DF2": [-0.32, 6.7, 8.0, 8.9], "r²SCAN+rVV10": [-0.23, 0.7, 6.6, 7.9, 8.8], "optB88-vdW": [-0.43, 0.64, 7.3, 8.4, 9.3], "RPBE": [-0.32, 0.6, 7.7, 8.8, 9.5], "bonds_at_the_saddle": "Ni–Cl 2.37 Å, Al–Cl 3.16 Å", "log10_prefactor": 14.0}, {"step": "NiCl2* + Al* → AlCl* + NiCl*", "note": "Its top is the highest of several saddles.", "rev-vdW-DF2": [0.16, 0.68, 5.8, 7.1, 8.0], "r²SCAN+rVV10": [0.3, 0.76, 5.0, 6.4, 7.4], "optB88-vdW": [0.12, 0.73, 5.3, 6.7, 7.6], "RPBE": [-0.17, 0.73, 5.3, 6.7, 7.6], "bonds_at_the_saddle": "Ni–Cl 2.32 Å, Cl–Al 3.01 Å", "log10_prefactor": 13.1}, {"step": "NiCl2* → NiCl2(g)", "rev-vdW-DF2": [5.54, 5.54, -41.1, -30.9, -23.8], "r²SCAN+rVV10": [5.37, 5.37, -39.3, -29.5, -22.6], "optB88-vdW": [5.55, 5.55, -41.2, -31.0, -23.9], "RPBE": [4.45, 4.45, -29.5, -21.4, -15.7], "log10_prefactor": 17.7}], "Al(N(CH3)2)3*": [{"step": "Al(N(CH3)2)3* → Al(N(CH3)2)2* + N(CH3)2*", "values": "as above"}, {"step": "Al(N(CH3)2)3* + NiCl2* → Al(N(CH3)2)3Cl* + NiCl*", "rev-vdW-DF2": [0.05, 0.92, 1.9, 3.7, 4.9], "r²SCAN+rVV10": [0.09, 0.98, 1.3, 3.2, 4.5], "optB88-vdW": [0.03, 0.94, 1.8, 3.5, 4.8], "RPBE": [0.37, 1.15, -0.5, 1.7, 3.2], "bonds_at_the_saddle": "Ni–Cl 4.28 Å, Al–Cl 2.54 Å", "log10_prefactor": 11.8}, {"step": "Al(N(CH3)2)3* → Al(N(CH3)2)3(g)", "rev-vdW-DF2": [3.4, 3.4, -16.4, -10.2, -5.9], "r²SCAN+rVV10": [3.63, 3.63, -18.8, -12.2, -7.6], "optB88-vdW": [3.52, 3.52, -17.6, -11.2, -6.8], "RPBE": [1.72, 1.72, 1.5, 4.6, 6.7], "log10_prefactor": 19.7}], "H2*": [{"step": "H2* → H2(g)", "values": "as above"}, {"step": "H2* → 2 H*", "rev-vdW-DF2": [-1.0, 0.2, 8.2, 8.5, 8.6], "r²SCAN+rVV10": [-1.13, 0.22, 7.9, 8.3, 8.5], "optB88-vdW": [-1.07, 0.22, 8.0, 8.3, 8.5], "RPBE": [-0.84, 0.32, 6.9, 7.4, 7.7], "bonds_at_the_saddle": "H–H 0.83 Å", "log10_prefactor": 10.2}, {"step": "H2* + Cl* → Cl* + 2 H*", "note": "Its top isn't a converged saddle, but is held where a learned potential's was. No minimum was found for HCl*, whose pieces stand for it.", "rev-vdW-DF2": [-1.0, 1.53, -5.9, -3.1, -1.2], "r²SCAN+rVV10": [-1.13, 1.59, -6.5, -3.7, -1.7], "optB88-vdW": [-1.07, 1.57, -6.3, -3.5, -1.5], "RPBE": [-0.84, 1.5, -5.5, -2.9, -1.0], "log10_prefactor": 10.3}], "N(CH3)2*": [{"step": "N(CH3)2* → CH3NCH2* + H*", "values": "as above"}]}, "the_precursor_alone": {"about": "One dose and purge of the precursor on the clean face at 400 °C, in rev-vdW-DF2's simulation.", "gases_given_off_less_taken_up_per_nm2": {"NiCl2(g)": -22, "Cl2(g)": 7.1, "AlCl3(g)": 4.1, "[NiCl2]2(g)": -0.071}, "left_on_each_nm2": {"Ni*": 12, "Cl*": 6.5, "AlCl3*": 3.1, "NiCl2*": 0.98}, "doubt": "For its gases to leave at 400 °C, the model's crowding has to weaken their binding: Cl2's by at least 3.6 eV. On a real face they may stay, or react in another way.", "one_of_its_routes": "NiCl2(g) → Ni(s) + Cl2(g)", "steps": [{"step": "NiCl2(g) → NiCl2*", "rev-vdW-DF2": [-5.54, 0.0, 3.4, 3.8, 3.8], "r²SCAN+rVV10": [-5.37, 0.0, 3.2, 3.8, 3.8], "optB88-vdW": [-5.55, 0.0, 3.5, 3.8, 3.8], "RPBE": [-4.45, 0.0, 3.9, 3.8, 3.8]}, {"step": "NiCl2* → NiCl* + Cl*", "values": "as above"}, {"step": "NiCl* → Ni* + Cl*", "values": "as above"}, {"step": "2 Cl* → Cl2(g)", "note": "No minimum was found for Cl2*, whose pieces stand for it.", "rev-vdW-DF2": [5.8, 5.8, -45.7, -35.1, -27.7], "r²SCAN+rVV10": [6.28, 6.28, -50.9, -39.3, -31.3], "optB88-vdW": [5.9, 5.9, -46.8, -36.0, -28.4], "RPBE": [5.17, 5.17, -39.0, -29.6, -23.0], "log10_prefactor": 15.9}, {"step": "Ni* → Ni(s)", "values": "as above"}]}, "by_thermodynamics": {"about": "Each reactant's most favourable overall reaction by itself or with the film, whatever its rate, among the calculated solids and this network's gases, by rev-vdW-DF2's free energy at 300 °C.", "NiCl2": {"reaction": "19/6 NiAl(s) + NiCl2(g) → 5/6 Ni5Al3(s) + 2/3 AlCl3(s)", "electronic energy, and free energy at 200, 300 and 400 °C with each gas at 1 bar, in eV": {"rev-vdW-DF2": [-3.9, -2.82, -2.61, -2.4], "r²SCAN+rVV10": [-3.54, -2.46, -2.25, -2.04], "optB88-vdW": [-4.05, -2.97, -2.76, -2.55], "RPBE": [-2.56, -1.48, -1.27, -1.06]}, "agreement": "The functionals agree on the sign at 300 °C, where they differ by up to 1.49 eV, or 67% of its mean size."}, "Al(N(CH3)2)3": {"reaction": "10 NiAl(s) + [Al(N(CH3)2)3]2(g) → 2 Ni5Al3(s) + 6 AlN(s) + 3 C(s) + 9 CH4(g)", "electronic energy, and free energy at 200, 300 and 400 °C with each gas at 1 bar, in eV": {"rev-vdW-DF2": [-14.63, -19.82, -20.74, -21.63], "r²SCAN+rVV10": [-15.45, -20.65, -21.56, -22.46], "optB88-vdW": [-15.64, -20.83, -21.74, -22.64], "RPBE": [-13.9, -19.09, -20.0, -20.9]}, "agreement": "The functionals agree on the sign at 300 °C, where they differ by up to 1.74 eV, or 8% of its mean size."}, "H2": "none"}, "decomposition_in_the_gas": {"method": "Single points in Gaussian bases in our DFT code, on PBE0-D3(BJ) structures, for the single steps that a search with the learned potential OrbMol-v2 found likeliest. Saddles have transition-state theory's rates, and bonds that break without one a ceiling, from rejoining at every collision. The rates are for 10 Pa of the vapour in 100 Pa of N2, and are forward ones alone, so less is lost where the products rejoin. Surfaces, chains and routes of several steps aren't counted, and can be far faster. Against 5 measured rates of silanes' and aluminium alkyls' eliminations at high pressure, the rates were off by a mean factor of 18.1 in ωB97M-V, 19.8 in PBE0-D3(BJ) and 86.0 in r²SCAN-D4. As free-energy barriers, in ωB97M-V, 8 differences between them of over 0.2 eV (0.68 on average) were 29% off, and 100% had the right sign. So ωB97M-V missed our pass mark (tenfold, with differences under 50% off and 85% right in sign). No transition metal's rate was checked, nor the slowing at low pressure. These rates aren't in the simulation.", "NiCl2": {"fastest_at_400_°C": "NiCl2 → NiCl + Cl", "doubts": ["These are the rates of the route through single NiCl2 alone, and neither the vapour's rate nor a ceiling on it: at 300 °C it's mostly oligomers, which may decompose far faster by themselves."], "log10 of the calculated channels' forward rate per second at 200, 300 and 400 °C": {"ωB97M-V": [-29.8, -21.9, -16.8], "PBE0-D3(BJ)": [-31.4, -23.2, -17.9], "r²SCAN-D4": [-35.1, -26.2, -20.6], "ωB97M(2)": [-28.6, -20.9, -16.0], "CCSD(T)": [-32.5, -24.1, -18.7]}, "notes_on_the_results": {"doubts": ["The splitting of Ni2Cl4 isn't counted as decomposition. In ωB97M-V, under 0.1% of the formula units in 10 Pa are single NiCl2 at 100 °C, and 96.7% at 400 °C. The total lacks their reactions with each other, and the oligomers' own channels."]}}, "Al(N(CH3)2)3": {"fastest_at_400_°C": "Al(N(CH3)2)3 → AlH(N(CH3)2)2 + CH3NCH2", "doubts": ["These are the rates of the route through single Al(N(CH3)2)3 alone, and neither the vapour's rate nor a ceiling on it: at 300 °C it's mostly oligomers, which may decompose far faster by themselves.", "Some of these results are doubtful; see the notes after them."], "log10 of the calculated channels' forward rate per second at 200, 300 and 400 °C": {"ωB97M-V": [-10.5, -5.0, -1.2], "PBE0-D3(BJ)": [-9.6, -4.3, -0.5], "r²SCAN-D4": [-8.3, -3.2, 0.4], "ωB97M(2)": [-10.5, -5.0, -1.2], "CCSD(T)": [-10.8, -5.3]}, "notes_on_the_results": {"doubts": ["The splitting of Al2(N(CH3)2)6 isn't counted as decomposition. In ωB97M-V, under 0.1% of the formula units in 10 Pa are single Al(N(CH3)2)3 at 100 °C, and 16.8% at 400 °C. The total lacks their reactions with each other, and the oligomers' own channels."]}}, "H2": {"fastest_at_400_°C": "H2 → 2 H", "log10 of a ceiling on the calculated channels' forward rate per second at 200, 300 and 400 °C": {"ωB97M-V": [-39.8, -31.6, -25.8], "PBE0-D3(BJ)": [-38.0, -30.1, -24.5], "r²SCAN-D4": [-39.4, -31.3, -25.6], "ωB97M(2)": [-39.8, -31.6, -25.8], "CCSD(T)": [-40.2, -31.9, -26.1]}}}}, "simulated_growth": {"about": "Simulated every 25 °C. Growth is the metal's atoms a nm² in the last cycle, and counts from 0.15. It's unlimited, as in chemical vapour deposition, if it's over 30 or if a dose of the precursor by itself still deposits over a quarter as much after 200 to 1,900 s of it, on the shared steps, which lack any traps or routes that this cycle's add. That deposit may then still be changing, by tenfold or more. What one reactant deposits otherwise is named at about that share, and etching is a net loss of the metal. Such rates assume an endless supply of gas. Self-limited growth needn't be saturated, since the cycle may clear the residues that stop a reactant by itself. A window is where growth is self-limited, the metal's share of the deposit is within 9 at.% of the film's, the precursor doesn't go on depositing with its residues, and no foreign solid is named. One is named only if it's favoured at the end of every dose (in unlimited growth, of the precursor's), among the elements and the incomplete set of compounds, nearly all binary, that were calculated. The face also has to hold over one atom a nm² of each of its foreign elements, even if only in whole ligands, so a solid may be favoured within a window too. Of several, the one that gains most for each of its atoms is named, though another may be more stable. Where the cycles swing, and no solid passes that test in all of them, one that passes it in over half of them is named. Wherever growth passed those tests as self-limited, up to five cycles were also run with the precursor's dose 100 times as long, and likewise with that of any co-reactant with Al or Zn. The precursor's part of a deposit is its metal, and that co-reactant's is all the rest. Unless that part was then under 4.5 atoms a nm², or under 7.5 times the usual growth, whole runs followed with the dose 10 and 100 times as long, and one that swings gives its mean. A rise from one length to the next is steep if each usual dose's length adds over 0.15 atoms a nm², and over a quarter of the usual growth. Growth doesn't count as self-limited where that part passes 45 atoms a nm² (80 for the precursor on a metal, with a co-reactant of Si or B, or with one of Al or Zn where the precursor alone deposits under 0.15) with or after a steep rise, even if it then levels off. Where the hundredfold dose gave under 45, but over 13.5 and over 22.5 times the usual growth, a dose 1,000 times as long was run too, which counts only if its own rise is steep. All those runs start from the clean face, which a longer dose can poison sooner, so a rise can be missed. The amounts are given up to 400 °C, and not for the further runs. All four functionals put every checked deposition from a halide, a carbonyl or RuO4 too far uphill, by about half of its enthalpy's mean size, so a lack of growth, or etching, may be false even where they agree.", "doubt": "For this halide the functionals may err downhill. rev-vdW-DF2's enthalpy of NiCl2(g) → Ni(s) + Cl2(g) at 25 °C is 0.29 eV, 63% under CCSD(T)'s 0.78 (which uses the metal's measured sublimation), and optB88-vdW's is near it. So their growth, above all by the precursor alone, may be false or begin too cold. Any metal from the precursor by itself grows at this compound face's rates, though it would soon cover the face, so such growth may be false. In rev-vdW-DF2 NiCl2's dose is over 10,000 times its vapour pressure at 50 to 275 °C, so it would probably just condense there. The model doesn't let it, so any growth there may be false. In rev-vdW-DF2 at 200 to 250 and 300 to 400 °C a dose converts or removes nearly all of the main solid in the one layer within reach, so with a deeper reach it might go on. Near or below the simulated amounts of C* and N*, DFT's layers rebuild the face or react, so their saturation is unsure, and a real face may go on reacting.", "rev-vdW-DF2": {"outcomes": {"50 to 75 °C": "no growth of NiAl", "100 to 150 °C": "self-limited growth, off the film's composition, with solid C favoured", "175 °C": "self-limited growth, with solid C favoured", "200 to 225 °C": "growth, off the film's composition, with solid C favoured; a dose converts or removes nearly all of the main solid within reach, so the amounts may depend on that assumed depth; the deposit rises steeply with a longer dose of Al(N(CH3)2)3, to several layers", "250 °C": "the cycles deposit an excess of the co-reactant's metal, off the film's composition, with solid C favoured; a dose converts or removes nearly all of the main solid within reach, so the amounts may depend on that assumed depth", "275 °C": "unlimited growth, off the film's composition, with solid AlN favoured", "300 to 350 °C": "unlimited growth, off the film's composition, with solid C favoured; a dose converts or removes nearly all of the main solid within reach, so the amounts may depend on that assumed depth", "375 °C": "the cycles deposit an excess of the co-reactant's metal, off the film's composition, with solid C favoured; a dose converts or removes nearly all of the main solid within reach, so the amounts may depend on that assumed depth; the co-reactant by itself, from the clean face, goes on depositing its own metal", "400 to 650 °C": "unlimited growth, off the film's composition, with solid C favoured; a dose converts or removes nearly all of the main solid within reach, so the amounts may depend on that assumed depth; the co-reactant by itself, from the clean face, goes on depositing its own metal"}, "°C": [100, 150, 200, 250, 300, 350, 400], "Ni in a cycle": [2.9, 2.0, 7.7, 26, 36, 31, 30], "Al in a cycle": [0, 0.53, 11, 72, 400, 200, 150], "Ni from the precursor alone": [-0.015, 0, 0.073, 0.23, 0.45, 1.9, 7.8], "atoms from Al(N(CH3)2)3 alone, in one dose after a long exposure of the clean face": [0, 0.022, 0.99, -0.0051, 0, 3.2, 31], "atoms a nm² in a cycle with longer doses of Al(N(CH3)2)3": {"150 °C": {"times as long": [1, 10, 100], "Ni": [2.0, 2.6, 10], "Al": [0.53, 2.6, 15]}, "175 °C": {"times as long": [1, 10, 100], "Ni": [2.0, 9.2, 14], "Al": [2.0, 14, 34]}, "200 °C": {"times as long": [1, 10, 100], "Ni": [7.7, 17, 25], "Al": [11, 33, 120]}, "225 °C": {"times as long": [1, 10, 100], "Ni": [22, 32, 33], "Al": [35, 110, 460]}}, "still_changing_in_the_last_cycle": "275 °C", "at_75_°C_where_the_cycles_give_no_growth": {"left_on_each_nm2": {"Ni*": 6.1, "NiCl2*": 5.4, "H*": 5.1, "AlCl3*": 2.8}, "most_limiting_step": "NiCl2* → NiCl* + Cl*, in the dose and purge of H2. Its barrier on the bare face is 0.16 eV. Made ten times faster both ways, it raises the growth a few cycles later from 0.014 to 1.3, the most of 6 tried that pile up no residue. Over the last 20 of 200 more cycles the mean growth is 1.3 with that haste, and 0.00056 without."}}, "r²SCAN+rVV10": {"outcomes": {"50 to 75 °C": "no growth of NiAl", "100 to 200 °C": "self-limited growth, off the film's composition, with solid C favoured", "225 °C": "growth, with solid C favoured; a dose converts or removes nearly all of the main solid within reach, so the amounts may depend on that assumed depth; the deposit rises steeply with a longer dose of Al(N(CH3)2)3, to several layers", "250 °C": "growth, off the film's composition, with solid AlN favoured; the deposit rises steeply with a longer dose of Al(N(CH3)2)3, to several layers", "275 °C": "no growth of NiAl, with solid AlN favoured; the co-reactant by itself, from the clean face, goes on depositing its own metal", "300 °C": "unlimited growth, off the film's composition, with solid NiCl2 favoured; a dose converts or removes nearly all of the main solid within reach, so the amounts may depend on that assumed depth", "325 °C": "unlimited growth, off the film's composition; a dose converts or removes nearly all of the main solid within reach, so the amounts may depend on that assumed depth", "350 to 650 °C": "unlimited growth, off the film's composition, with solid C favoured; a dose converts or removes nearly all of the main solid within reach, so the amounts may depend on that assumed depth; the co-reactant by itself, from the clean face, goes on depositing its own metal"}, "°C": [100, 150, 200, 250, 300, 350, 400], "Ni in a cycle": [4.1, 3.8, 3.0, 0.32, 32, 39, 36], "Al in a cycle": [0, 0.1, 1.9, 0, 130, 210, 320], "Ni from the precursor alone": [0.02, -0.016, 0.026, 0, 0, 0, 0], "atoms from Al(N(CH3)2)3 alone, in one dose after a long exposure of the clean face": [0, 0.017, 0.14, 0.13, 1.2, 13, 76], "atoms a nm² in a cycle with longer doses of Al(N(CH3)2)3": {"200 °C": {"times as long": [1, 10, 100], "Ni": [3.0, 8.3, 12], "Al": [1.9, 12, 25]}, "225 °C": {"times as long": [1, 10, 100], "Ni": [6.9, 21, 20], "Al": [6.9, 34, 78]}, "250 °C": {"times as long": [1, 10, 100], "Ni": [0.32, 27, 30], "Al": [0, 79, 220]}}, "atoms a nm² in a cycle with longer doses of NiCl2": {"250 °C": {"times as long": [1, 10, 100], "Ni": [0.32, 0.33, 0.33]}}, "still_changing_in_the_last_cycle": "275 °C", "earlier_cycles_that_did_grow_where_the_last_doesn't,_if_ten_or_more": {"275 °C": 23}, "at_75_°C_where_the_cycles_give_no_growth": {"left_on_each_nm2": {"H*": 7.1, "NiCl2*": 5.3, "Ni*": 4.1, "AlCl3*": 2.2}, "most_limiting_step": "NiCl2* → NiCl* + Cl*, in the dose and purge of H2. Its barrier on the bare face is 0.22 eV. Made ten times faster both ways, it raises the growth a few cycles later from 0.011 to 0.16, the most of 7 tried that pile up no residue. Over the last 20 of 200 more cycles the mean growth is 0.16 with that haste, and 0.0098 without."}}, "optB88-vdW": {"outcomes": {"50 to 75 °C": "no growth of NiAl", "100 to 175 °C": "self-limited growth, off the film's composition, with solid C favoured", "200 °C": "self-limited growth, with solid C favoured", "225 °C": "self-limited growth, with solid C favoured; a dose converts or removes nearly all of the main solid within reach, so the amounts may depend on that assumed depth", "250 °C": "self-limited growth, off the film's composition, with solid C favoured", "275 °C": "self-limited growth, off the film's composition, with solid C favoured; a dose converts or removes nearly all of the main solid within reach, so the amounts may depend on that assumed depth", "300 to 325 °C": "the cycles deposit an excess of the co-reactant's metal, off the film's composition, with solid C favoured; a dose converts or removes nearly all of the main solid within reach, so the amounts may depend on that assumed depth", "350 to 475 °C": "self-limited growth, off the film's composition, with solid C favoured; a dose converts or removes nearly all of the main solid within reach, so the amounts may depend on that assumed depth", "500 to 525 °C": "unlimited growth, off the film's composition, with solid C favoured; a dose converts or removes nearly all of the main solid within reach, so the amounts may depend on that assumed depth", "550 to 650 °C": "unlimited growth, off the film's composition, with solid C favoured; a dose converts or removes nearly all of the main solid within reach, so the amounts may depend on that assumed depth; the co-reactant by itself, from the clean face, goes on depositing its own metal"}, "°C": [100, 150, 200, 250, 300, 350, 400], "Ni in a cycle": [2.9, 3.3, 0.46, 28, 25, 17], "Al in a cycle": [0, 0.17, 3.3, 0, 69, 49, 26], "Ni from the precursor alone": [-0.027, 0.02, 0.017, 0.076, 0.17, 0.64, 2.0], "atoms a nm² in a cycle with longer doses of Al(N(CH3)2)3": {"175 °C, where a longer dose's amounts are still changing": {"times as long": [1, 10, 100], "Ni": [2.1, 4.8, 9.2], "Al": [0.83, 4.8, 14]}, "200 °C": {"times as long": [1, 10, 100], "Ni": [3.3, 11, 9.1], "Al": [3.3, 16, 14]}, "250 °C": {"times as long": [1, 10, 100, 1000], "Ni": [0.46, 23, 23, 21], "Al": [0, 41, 43, 37]}}, "atoms a nm² in a cycle with longer doses of NiCl2": {"250 °C, where a longer dose's amounts are still changing": {"times as long": [1, 10, 100], "Ni": [0.46, 0.58, 1.3], "Al": [0, 0, -0.015]}}, "still_changing_in_the_last_cycle": "75 and 250 °C", "at_75_°C_where_the_cycles_give_no_growth": {"left_on_each_nm2": {"Ni*": 6.6, "H*": 5.9, "NiCl2*": 5.4, "AlCl3*": 3.1}, "most_limiting_step": "NiCl2* → NiCl* + Cl*, in the dose and purge of H2. Its barrier on the bare face is 0.16 eV. Made ten times faster both ways, it raises the growth a few cycles later from 0.0009 to 4.3, the most of 10 tried that pile up no residue. Over the last 20 of 200 more cycles the mean growth is 4.2 with that haste, and 0.0011 without."}}, "RPBE": {"outcomes": {"50 °C": "self-limited growth, off the film's composition", "75 °C": "self-limited growth, off the film's composition, with solid C favoured", "125 °C": "self-limited growth, with solid C favoured", "150 to 250 °C": "self-limited growth, off the film's composition, with solid C favoured; a dose converts or removes nearly all of the main solid within reach, so the amounts may depend on that assumed depth", "275 to 425 °C": "the cycles deposit an excess of the co-reactant's metal, off the film's composition, with solid C favoured; a dose converts or removes nearly all of the main solid within reach, so the amounts may depend on that assumed depth", "450 to 500 °C": "unlimited growth, off the film's composition, with solid C favoured; a dose converts or removes nearly all of the main solid within reach, so the amounts may depend on that assumed depth", "525 to 575 °C": "unlimited growth, off the film's composition, with solid C favoured; a dose converts or removes nearly all of the main solid within reach, so the amounts may depend on that assumed depth; the co-reactant by itself, from the clean face, goes on depositing its own metal", "600 to 650 °C": "the cycles deposit an excess of the co-reactant's metal, off the film's composition, with solid C favoured; a dose converts or removes nearly all of the main solid within reach, so the amounts may depend on that assumed depth; the co-reactant by itself, from the clean face, goes on depositing its own metal"}, "°C": [100, 150, 200, 250, 300, 350, 400], "Ni in a cycle": [5.5, 19, 26, 28, 27, 28, 28], "Al in a cycle": [5.5, 29, 47, 50, 71, 88, 120], "Ni from the precursor alone": [0.023, 0.02, 0, -0.018, 0.0079, 0, 0], "atoms from Al(N(CH3)2)3 alone, in one dose after a long exposure of the clean face": [0, 0.03, 0.025, 0.12, 0.0061, 0.014, 0.019], "still_changing_in_the_last_cycle": "200 °C"}, "rev-vdW-DF2, if every adsorbate crowds every other": {"50 °C": "no growth of NiAl, with solid AlCl3 favoured", "75 °C": "no growth of NiAl, with solid NiCl2 favoured", "100 to 225 °C": "no growth of NiAl", "250 °C": "unlimited growth, off the film's composition, with solid NiCl2 favoured", "275 °C": "unlimited growth, off the film's composition, with solid C favoured", "300 to 325 °C": "self-limited growth, with solid AlN favoured", "350 °C": "unlimited growth, with solid AlN favoured", "375 °C": "unlimited growth, with solid AlN favoured; the co-reactant by itself, from the clean face, goes on depositing its own metal", "400 °C": "unlimited growth, with solid C favoured; the co-reactant by itself, from the clean face, goes on depositing its own metal", "425 to 525 °C": "unlimited growth, off the film's composition; the co-reactant by itself, from the clean face, goes on depositing its own metal", "550 °C": "unlimited growth, with solid AlN favoured; a dose converts or removes nearly all of the main solid within reach, so the amounts may depend on that assumed depth; the co-reactant by itself, from the clean face, goes on depositing its own metal", "575 to 600 °C": "unlimited growth, off the film's composition, with solid AlN favoured; a dose converts or removes nearly all of the main solid within reach, so the amounts may depend on that assumed depth; the co-reactant by itself, from the clean face, goes on depositing its own metal", "625 to 650 °C": "unlimited growth, off the film's composition; the co-reactant by itself, from the clean face, goes on depositing its own metal"}, "rev-vdW-DF2, if a metal atom can join or leave the film with one halogen, as at a kink": {"50 to 75 °C": "no growth of NiAl", "100 to 150 °C": "self-limited growth, off the film's composition, with solid C favoured", "175 °C": "self-limited growth, with solid C favoured", "200 to 225 °C": "growth, off the film's composition, with solid C favoured; a dose converts or removes nearly all of the main solid within reach, so the amounts may depend on that assumed depth; the deposit rises steeply with a longer dose of Al(N(CH3)2)3, to several layers", "250 °C": "the cycles deposit an excess of the co-reactant's metal, off the film's composition, with solid C favoured; a dose converts or removes nearly all of the main solid within reach, so the amounts may depend on that assumed depth", "275 °C": "unlimited growth, off the film's composition, with solid AlN favoured", "300 to 350 °C": "unlimited growth, off the film's composition, with solid C favoured; a dose converts or removes nearly all of the main solid within reach, so the amounts may depend on that assumed depth", "375 to 650 °C": "unlimited growth, off the film's composition, with solid C favoured; a dose converts or removes nearly all of the main solid within reach, so the amounts may depend on that assumed depth; the co-reactant by itself, from the clean face, goes on depositing its own metal"}}, "one_simulated_cycle": {"about": "Cycle 100 of rev-vdW-DF2's simulation at 175 °C, on each nm². Only the largest amounts are given.", "doses": [{"dose": "NiCl2", "gases_given_off_less_taken_up": {"CH3NCH2(g)": 1.0, "[NiCl2]2(g)": -1.0, "H2(g)": 0.39, "[Al(N(CH3)2)3]2(g)": 0.08, "Al(N(CH3)2)2Cl(g)": 0.071, "NiCl2(g)": -0.051, "Al(N(CH3)2)3(g)": 0.031}, "left_after_its_purge": {"Ni*": 6.1, "CH3NCH*": 4.9, "Al(N(CH3)2)Cl2*": 1.6, "H*": 0.83, "Al(N(CH3)2)2Cl*": 0.61, "AlCl3*": 0.22}, "change_in_solids": {"NiAl(s)": -2.3, "Ni5Al3(s)": 0.43}}, {"dose": "Al(N(CH3)2)3", "gases_given_off_less_taken_up": {"CH3NCH2(g)": 8.8, "H2(g)": 4.5, "Al(N(CH3)2)2Cl(g)": 3.4, "[Al(N(CH3)2)3]2(g)": -3.0, "Al(N(CH3)2)Cl2(g)": 0.31, "Al(N(CH3)2)3(g)": 0.0054}, "left_after_its_purge": {"CH3NCH*": 5.0, "Ni*": 4.0, "Al(N(CH3)2)3*": 1.3, "H*": 0.75, "Al(N(CH3)2)2Cl*": 0.52}, "change_in_solids": {"NiAl(s)": 4.1, "Ni5Al3(s)": -0.42}}, {"dose": "H2", "gases_given_off_less_taken_up": {"CH3NCH2(g)": 0.45, "H2(g)": 0.22}, "left_after_its_purge": {"CH3NCH*": 5.0, "Ni*": 3.9, "Al(N(CH3)2)3*": 1.1, "H*": 0.77, "Al(N(CH3)2)2Cl*": 0.52}, "change_in_solids": {"NiAl(s)": 0.15}}]}, "simulated_window_up_to_400_°C": {"rev-vdW-DF2": "none", "r²SCAN+rVV10": "none", "optB88-vdW": "none", "RPBE": "100 °C", "agreement": "The functionals disagree on whether there is one.", "rev-vdW-DF2, if every adsorbate crowds every other": "none", "rev-vdW-DF2, if the steps whose tops weren't found have no barrier": "none", "rev-vdW-DF2, if a metal atom can join or leave the film with one halogen, as at a kink": "none", "self-limited growth, without the window's other conditions": {"rev-vdW-DF2": "100 to 175 °C", "r²SCAN+rVV10": "100 to 200 °C", "optB88-vdW": "100 to 275 and 350 to 400 °C", "RPBE": "50 to 250 °C"}}}